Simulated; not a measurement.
{"formula": "TiMn4Co10Ga5", "space_group": "R-3m", "property": "magnetic moments under pressure", "method": {"name": "r²SCAN, from cells of slightly less and more volume with the shape and atoms relaxed, at 0 K", "program": "dft", "known_error": "In our tests of r²SCAN on three strongly magnetic metals, the net moment's fall with pressure was within 12% of the measured one in two of them, but three times too small in YFe₂, and in 29 crystals whose d ln m/d ln V was 1 or more, another meta-GGA found no magnetic order in half, and typically differed by a factor of two in the rest."}, "notes": ["The remaining notes are on the crystal's structure and ground state.", "r²SCAN can give a metal moments that are too large, or that the real one lacks, and can choose the wrong order."], "caution": "The crystal's structure or ground state is in some doubt; see the notes after the results.", "values": {"log_moment_slope_with_log_volume": 1.05, "hydrostatic_bulk_modulus_GPa": 184}, "structure": {"cell": {"a": 4.039, "c": 49.542}, "sites": [["Ti", "3a", 0, 0, 0], ["Mn", "6c", 0, 0, 0.2011], ["Mn", "6c", 0, 0, 0.4004], ["Co", "6c", 0, 0, 0.05], ["Co", "6c", 0, 0, 0.151], ["Co", "6c", 0, 0, 0.2498], ["Co", "6c", 0, 0, 0.3501], ["Co", "6c", 0, 0, 0.4504], ["Ga", "3b", 0, 0, 0.5], ["Ga", "6c", 0, 0, 0.1001], ["Ga", "6c", 0, 0, 0.2991]], "relaxed_in": "r²SCAN", "starting_structure": "a guess, made by putting other elements into another crystal's structure, and relaxing or resizing it with learned potentials"}, "ground_state": {"method": "r²SCAN", "program": "dft", "energy_above_hull_meV_per_atom": 0, "magnetic_order": "antiferromagnetic", "kind_of_order_is_decided_in_this_method": false}, "notes_on_the_results": {"notes": ["With 2% less and more volume (steps of 0.02 in ln V), and the shape and atoms relaxed, in the same magnetic order, the pressure changes by +3.87 and −3.48 GPa, which is a bulk modulus of 184 GPa. Each 1% of volume changes a by 0.33% and c by 0.34%.", "The integral of the spin density's size, which is 1.24 μB per atom, changes by −2.02% when squeezed and by +2.20% when stretched, so d ln m/d ln V is 1.05.", "The remaining notes are on the crystal's structure and ground state.", "The magnetic order is undecided, since the lowest states are too close to rank with confidence."]}, "run_times": {"this_property": ["r²SCAN relaxation in a fixed cell, 5 runs (40 atoms, 256 k-points, spin-polarised): from 2.0 min (2 steps) to 3.7 min (4 steps) on 16 vCPUs (Intel Xeon), summing to 12 min."]}}